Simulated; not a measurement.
{"series": "Guests between the atoms in CdSe (P6_3mc)", "what_changes": "the guest", "about": "These values are gathered from the members' own records, and the series may have further members that aren't given here. A pair of members is compared in the methods that have both. The methods disagree on it if two put it in opposite orders, each by more than any stated margin, and it's otherwise too close to tell if one is within that margin. Signs are counted likewise. A percentage is null where the mean size is within the margin. Agreement between methods doesn't show that they're right.", "quantities": [{"quantity": "the donor level, at which it stops being positive, in eV below the conduction-band bottom", "methods_and_checks": ["Each member is one guest atom in a supercell at one k-point, corrected for the cell's size, and usually by a larger cell in r²SCAN, which in narrow gaps has four. With VASP its structures were searched for in PBEsol and relaxed in r²SCAN, with rVV10 where that is named. The hybrids HSE06 and DD-RSH-CAM, in our DFT code, start mainly from those and from each other's, and r²SCAN's levels are set against HSE06's band edges, so the three aren't independent. Spin–orbit coupling is left out. Where an element has several sites, members may be on different ones. A value that isn't settled is left out, and the members' own records have further doubts. On 104 measured levels r²SCAN was 14% of the gap off on average, which passed our mark. It missed on 3d metals on a site and in Ge. On 105 measured levels HSE06 was 13% of the gap off on average, which passed our mark. It missed on 3d metals on a site, on interstitials and in Ge. On 98 measured levels DD-RSH-CAM was 16% of the gap off on average, which passed our mark. It missed on 3d metals on a site, on interstitials, in Ge, on single acceptors, on interstitial hydrogen and on 3d metals. The tests of the method as it's run here weren't blind: the calculation, and our rules for which values count, were refined after results on those cases had been seen, though nothing was fitted to them. In earlier blind tests against measurement, all three passed our mark on hydrogen and missed it on single donors, and r²SCAN passed it on 3d metals and missed it on single acceptors. A level in the gap is never negative, so the tally of signs says nothing here."], "members": [{"member": "H", "note": "It is (+1/−1) in DD-RSH-CAM. A hydrogen-like model gives it in r²SCAN+rVV10 and HSE06.", "r²SCAN+rVV10": 0.02, "HSE06": 0.02, "DD-RSH-CAM": 0.08}, {"member": "Li", "note": "A hydrogen-like model gives it in each method.", "r²SCAN+rVV10": 0.02, "HSE06": 0.02, "DD-RSH-CAM": 0.02}, {"member": "B", "note": "A hydrogen-like model gives it in HSE06.", "r²SCAN+rVV10": 0.07, "HSE06": 0.02, "DD-RSH-CAM": 0.14}, {"member": "C", "r²SCAN+rVV10": 0.58, "HSE06": 0.52, "DD-RSH-CAM": 0.8}, {"member": "N", "r²SCAN+rVV10": 0.7, "HSE06": 0.68, "DD-RSH-CAM": 0.88}, {"member": "O", "r²SCAN+rVV10": 1.37, "HSE06": 1.32, "DD-RSH-CAM": 1.57}, {"member": "F", "note": "It is (+1/−1) in each method.", "r²SCAN+rVV10": 1.34, "HSE06": 1.2, "DD-RSH-CAM": 1.49}, {"member": "Na", "note": "A hydrogen-like model gives it in each method.", "r²SCAN+rVV10": 0.02, "HSE06": 0.02, "DD-RSH-CAM": 0.02}, {"member": "Mg", "note": "A hydrogen-like model gives it in each method.", "r²SCAN+rVV10": 0.02, "HSE06": 0.02, "DD-RSH-CAM": 0.02}, {"member": "Al", "note": "A hydrogen-like model gives it in each method. It was also given starting structures that our other runs suggested, which other members may have lacked. At a charge of +3, +2 and +1 it has taken one Cd's site in r²SCAN+rVV10, so the atom without a site is the host's.", "r²SCAN+rVV10": 0.02, "HSE06": 0.02, "DD-RSH-CAM": 0.02}, {"member": "Si", "note": "It is (+2/0) in r²SCAN+rVV10 and DD-RSH-CAM. At a charge of +4 it has taken one Cd's site in r²SCAN+rVV10, so the atom without a site is the host's.", "r²SCAN+rVV10": 0.18, "HSE06": 0.05, "DD-RSH-CAM": 0.24}, {"member": "Cl", "note": "It is (+1/−1) in each method.", "r²SCAN+rVV10": 0.79, "HSE06": 0.66, "DD-RSH-CAM": 0.94}, {"member": "Ar", "note": "None was found in each method."}, {"member": "K", "note": "A hydrogen-like model gives it in each method.", "r²SCAN+rVV10": 0.02, "HSE06": 0.02, "DD-RSH-CAM": 0.02}, {"member": "Ti", "note": "None is counted, though there may be one, in r²SCAN+rVV10. It isn't settled in HSE06 and DD-RSH-CAM. It was also given starting structures that our other runs suggested, which other members may have lacked. At a charge of +4 it has taken one Cd's site in r²SCAN+rVV10, so the atom without a site is the host's."}, {"member": "Ni", "note": "It isn't settled in HSE06 and DD-RSH-CAM.", "r²SCAN+rVV10": 0.05}, {"member": "Cu", "note": "A hydrogen-like model gives it in each method.", "r²SCAN+rVV10": 0.02, "HSE06": 0.02, "DD-RSH-CAM": 0.02}, {"member": "Zn", "note": "It is (+2/0) in DD-RSH-CAM. A hydrogen-like model gives it in HSE06. At a charge of +2 it has taken one Cd's site in r²SCAN+rVV10, so the atom without a site is the host's.", "r²SCAN+rVV10": 0.05, "HSE06": 0.02, "DD-RSH-CAM": 0.11}, {"member": "Ru", "note": "It isn't settled in HSE06 and DD-RSH-CAM.", "r²SCAN+rVV10": 0.19}, {"member": "Pd", "r²SCAN+rVV10": 1.03, "HSE06": 1.02, "DD-RSH-CAM": 1.2}, {"member": "Ag", "note": "A hydrogen-like model gives it in each method.", "r²SCAN+rVV10": 0.02, "HSE06": 0.02, "DD-RSH-CAM": 0.02}, {"member": "Pt", "r²SCAN+rVV10": 1.04, "HSE06": 1.01, "DD-RSH-CAM": 1.23}, {"member": "Au", "note": "A hydrogen-like model gives it in each method.", "r²SCAN+rVV10": 0.02, "HSE06": 0.02, "DD-RSH-CAM": 0.02}], "agreement": {"margin": 0.05, "all methods": {"on_each_member's_sign": {"agree": 7, "disagree": 0, "too_close_to_tell": 12}, "on_each_pair's_order": {"agree": 102, "disagree": 0, "too_close_to_tell": 69}}, "HSE06 against r²SCAN+rVV10": {"on_each_member's_sign": {"agree": 7, "disagree": 0, "too_close_to_tell": 12}, "on_each_pair's_order": {"agree": 102, "disagree": 0, "too_close_to_tell": 69}, "mean_difference": -0.0342, "mean_absolute_difference_as_percent_of_the_mean_size": 8.9, "mean_absolute_difference_in_changes_between_members_as_percent_of_their_mean_size": 9.4}, "DD-RSH-CAM against r²SCAN+rVV10": {"on_each_member's_sign": {"agree": 9, "disagree": 0, "too_close_to_tell": 10}, "on_each_pair's_order": {"agree": 114, "disagree": 0, "too_close_to_tell": 57}, "mean_difference": 0.0795, "mean_absolute_difference_as_percent_of_the_mean_size": 20.6, "mean_absolute_difference_in_changes_between_members_as_percent_of_their_mean_size": 18.0}}}, {"quantity": "the acceptor level, at which it turns negative, in eV above the valence-band top", "methods_and_checks": ["Each member is one guest atom in a supercell at one k-point, corrected for the cell's size, and usually by a larger cell in r²SCAN, which in narrow gaps has four. With VASP its structures were searched for in PBEsol and relaxed in r²SCAN, with rVV10 where that is named. The hybrids HSE06 and DD-RSH-CAM, in our DFT code, start mainly from those and from each other's, and r²SCAN's levels are set against HSE06's band edges, so the three aren't independent. Spin–orbit coupling is left out. Where an element has several sites, members may be on different ones. A value that isn't settled is left out, and the members' own records have further doubts. On 104 measured levels r²SCAN was 14% of the gap off on average, which passed our mark. It missed on 3d metals on a site and in Ge. On 105 measured levels HSE06 was 13% of the gap off on average, which passed our mark. It missed on 3d metals on a site, on interstitials and in Ge. On 98 measured levels DD-RSH-CAM was 16% of the gap off on average, which passed our mark. It missed on 3d metals on a site, on interstitials, in Ge, on single acceptors, on interstitial hydrogen and on 3d metals. The tests of the method as it's run here weren't blind: the calculation, and our rules for which values count, were refined after results on those cases had been seen, though nothing was fitted to them. In earlier blind tests against measurement, all three passed our mark on hydrogen and missed it on single donors, and r²SCAN passed it on 3d metals and missed it on single acceptors. A level in the gap is never negative, so the tally of signs says nothing here."], "members": [{"member": "H", "note": "It is (+1/−1) in DD-RSH-CAM. None was found in HSE06.", "r²SCAN+rVV10": 1.58, "DD-RSH-CAM": 2.02}, {"member": "Li", "note": "None was found in each method."}, {"member": "B", "note": "None was found in each method."}, {"member": "C", "note": "None was found in r²SCAN+rVV10. None is counted, though there may be one, in HSE06 and DD-RSH-CAM."}, {"member": "N", "r²SCAN+rVV10": 1.47, "HSE06": 1.56, "DD-RSH-CAM": 2.01}, {"member": "O", "note": "None was found in each method."}, {"member": "F", "note": "It is (+1/−1) in each method.", "r²SCAN+rVV10": 0.24, "HSE06": 0.38, "DD-RSH-CAM": 0.61}, {"member": "Na", "note": "None was found in each method."}, {"member": "Mg", "note": "None is counted, though there may be one, in each method."}, {"member": "Al", "note": "None is counted, though there may be one, in each method. It was also given starting structures that our other runs suggested, which other members may have lacked. At a charge of +3, +2 and +1 it has taken one Cd's site in r²SCAN+rVV10, so the atom without a site is the host's."}, {"member": "Si", "note": "None is counted, though there may be one, in each method. At a charge of +4 it has taken one Cd's site in r²SCAN+rVV10, so the atom without a site is the host's."}, {"member": "Cl", "note": "It is (+1/−1) in each method.", "r²SCAN+rVV10": 0.79, "HSE06": 0.93, "DD-RSH-CAM": 1.16}, {"member": "Ar", "note": "None was found in each method."}, {"member": "K", "note": "None was found in each method."}, {"member": "Ti", "note": "None is counted, though there may be one, in r²SCAN+rVV10. It isn't settled in HSE06 and DD-RSH-CAM. It was also given starting structures that our other runs suggested, which other members may have lacked. At a charge of +4 it has taken one Cd's site in r²SCAN+rVV10, so the atom without a site is the host's."}, {"member": "Cr", "note": "None is counted, though there may be one, in each method."}, {"member": "Mn", "note": "None is counted, though there may be one, in each method. It was also given starting structures that our other runs suggested, which other members may have lacked. At a charge of +1 it has taken one Cd's site in r²SCAN+rVV10, so the atom without a site is the host's."}, {"member": "Fe", "note": "None is counted, though there may be one, in r²SCAN+rVV10 and HSE06. It isn't settled in DD-RSH-CAM."}, {"member": "Co", "note": "None is counted, though there may be one, in each method."}, {"member": "Ni", "note": "None is counted, though there may be one, in each method."}, {"member": "Cu", "note": "None was found in each method."}, {"member": "Zn", "note": "None is counted, though there may be one, in each method. At a charge of +2 it has taken one Cd's site in r²SCAN+rVV10, so the atom without a site is the host's."}, {"member": "Mo", "note": "None is counted, though there may be one, in each method."}, {"member": "Ru", "note": "None was found in r²SCAN+rVV10. None is counted, though there may be one, in HSE06 and DD-RSH-CAM."}, {"member": "Pd", "note": "None is counted, though there may be one, in each method."}, {"member": "Ag", "note": "None was found in each method."}, {"member": "W", "note": "None is counted, though there may be one, in each method. It was also given starting structures that our other runs suggested, which other members may have lacked. At a charge of +4, +2 and +1 it has taken one Cd's site in r²SCAN+rVV10, so the atom without a site is the host's."}, {"member": "Pt", "note": "None is counted, though there may be one, in each method."}, {"member": "Au", "note": "None is counted, though there may be one, in each method."}], "agreement": {"margin": 0.05, "all methods": {"on_each_member's_sign": {"agree": 4, "disagree": 0}, "on_each_pair's_order": {"agree": 5, "disagree": 0, "too_close_to_tell": 1}}, "DD-RSH-CAM against r²SCAN+rVV10": {"on_each_member's_sign": {"agree": 4, "disagree": 0}, "on_each_pair's_order": {"agree": 5, "disagree": 0, "too_close_to_tell": 1}, "mean_difference": 0.43, "mean_absolute_difference_as_percent_of_the_mean_size": 42.2, "mean_absolute_difference_in_changes_between_members_as_percent_of_their_mean_size": 12.3}, "HSE06 against r²SCAN+rVV10": {"on_each_member's_sign": {"agree": 3, "disagree": 0}, "on_each_pair's_order": {"agree": 3, "disagree": 0}, "mean_difference": 0.123, "mean_absolute_difference_as_percent_of_the_mean_size": 14.8, "mean_absolute_difference_in_changes_between_members_as_percent_of_their_mean_size": 4.1}}}, {"quantity": "formation energy from the elements at 0 K, with the Fermi level in mid-gap, in eV", "methods_and_checks": ["The guest comes from its element at 0 K, and any atom that it replaces returns to its own, so no compound limits their chemical potentials. The Fermi level is in the middle of HSE06's gap, and each method has its own lowest charge there. The elements have r²SCAN's structures and magnetic orders in each method, but for weak moments and moves worth under 0.05 eV, and any change that r²SCAN found in a larger supercell is added in each. Unless it's noted otherwise, the r²SCAN and rev-vdW-DF2 values are VASP's, shifted by our DFT code's difference from it on single points in r²SCAN. The HSE06 value comes from the same code and supercells as its levels, with no dispersion forces. The rev-vdW-DF2 value comes from single points in VASP on r²SCAN's structures and spins, at each charge within 0.5 eV of the lowest in r²SCAN. HSE06's and rev-vdW-DF2's formation energies haven't been checked against measurements."], "members": [{"member": "H", "r²SCAN+rVV10": 0.68, "HSE06": 0.64, "rev-vdW-DF2": 0.7}, {"member": "Li", "r²SCAN+rVV10": -1.54, "HSE06": -1.45, "rev-vdW-DF2": -1.49}, {"member": "B", "r²SCAN+rVV10": 2.95, "HSE06": 2.8, "rev-vdW-DF2": 2.84}, {"member": "C", "r²SCAN+rVV10": 5.08, "HSE06": 5.33, "rev-vdW-DF2": 4.92}, {"member": "N", "r²SCAN+rVV10": 3.54, "HSE06": 3.91, "rev-vdW-DF2": 3.55}, {"member": "O", "r²SCAN+rVV10": 0.12, "HSE06": 0.44, "rev-vdW-DF2": 0.07}, {"member": "F", "r²SCAN+rVV10": -2.21, "HSE06": -1.67, "rev-vdW-DF2": -1.97}, {"member": "Na", "r²SCAN+rVV10": -1.54, "HSE06": -1.28, "rev-vdW-DF2": -1.32}, {"member": "Mg", "r²SCAN+rVV10": -1.0, "HSE06": -0.86, "rev-vdW-DF2": -0.97}, {"member": "Al", "note": "It was also given starting structures that our other runs suggested, which other members may have lacked. At a charge of +3, +2 and +1 it has taken one Cd's site in r²SCAN+rVV10, so the atom without a site is the host's.", "r²SCAN+rVV10": 0.21, "HSE06": 0.28, "rev-vdW-DF2": 0.2}, {"member": "Si", "note": "At a charge of +4 it has taken one Cd's site in r²SCAN+rVV10, so the atom without a site is the host's.", "r²SCAN+rVV10": 2.12, "HSE06": 2.15, "rev-vdW-DF2": 1.74}, {"member": "Cl", "note": "The charge in mid-gap is −1 in r²SCAN+rVV10, +1 in rev-vdW-DF2.", "r²SCAN+rVV10": 0.32, "rev-vdW-DF2": 0.32}, {"member": "Ar", "r²SCAN+rVV10": 1.66, "HSE06": 2.16, "rev-vdW-DF2": 1.71}, {"member": "K", "r²SCAN+rVV10": -1.21, "HSE06": -0.76, "rev-vdW-DF2": -1.06}, {"member": "Ti", "note": "It was also given starting structures that our other runs suggested, which other members may have lacked. At a charge of +4 it has taken one Cd's site in r²SCAN+rVV10, so the atom without a site is the host's.", "r²SCAN+rVV10": -0.19, "rev-vdW-DF2": 0.28}, {"member": "Cr", "note": "HSE06's value rests on elemental Cr, and a hybrid is poorly suited to a magnetic metal.", "r²SCAN+rVV10": 0.9, "HSE06": 0.43, "rev-vdW-DF2": 1.44}, {"member": "Mn", "note": "HSE06's value rests on elemental Mn, and a hybrid is poorly suited to a magnetic metal. It was also given starting structures that our other runs suggested, which other members may have lacked. At a charge of +1 it has taken one Cd's site in r²SCAN+rVV10, so the atom without a site is the host's.", "r²SCAN+rVV10": -0.01, "HSE06": -0.69, "rev-vdW-DF2": 0.73}, {"member": "Fe", "note": "HSE06's value rests on elemental Fe, and a hybrid is poorly suited to a magnetic metal.", "r²SCAN+rVV10": 1.37, "HSE06": 0.59, "rev-vdW-DF2": 1.73}, {"member": "Co", "r²SCAN+rVV10": 1.35, "rev-vdW-DF2": 1.91}, {"member": "Ni", "r²SCAN+rVV10": 1.24, "rev-vdW-DF2": 1.4}, {"member": "Cu", "r²SCAN+rVV10": 0.67, "HSE06": 0.4, "rev-vdW-DF2": 0.67}, {"member": "Zn", "note": "At a charge of +2 it has taken one Cd's site in r²SCAN+rVV10, so the atom without a site is the host's.", "r²SCAN+rVV10": 0.32, "HSE06": 0.33, "rev-vdW-DF2": 0.3}, {"member": "Mo", "note": "HSE06's value rests on elemental Mo, and a hybrid is poorly suited to a metal with partly filled d bands.", "r²SCAN+rVV10": 2.67, "HSE06": 2.5, "rev-vdW-DF2": 3.03}, {"member": "Ru", "r²SCAN+rVV10": 3.09, "rev-vdW-DF2": 3.08}, {"member": "Pd", "note": "HSE06's value rests on elemental Pd, and a hybrid is poorly suited to a metal with partly filled d bands.", "r²SCAN+rVV10": 1.12, "HSE06": 0.82, "rev-vdW-DF2": 1.15}, {"member": "Ag", "r²SCAN+rVV10": 0.55, "HSE06": 0.54, "rev-vdW-DF2": 0.61}, {"member": "W", "note": "The charge in mid-gap is +2 in r²SCAN+rVV10, +3 in HSE06, +2 in rev-vdW-DF2. HSE06's value rests on elemental W, and a hybrid is poorly suited to a metal with partly filled d bands. It was also given starting structures that our other runs suggested, which other members may have lacked. At a charge of +4, +2 and +1 it has taken one Cd's site in r²SCAN+rVV10, so the atom without a site is the host's.", "r²SCAN+rVV10": 3.98, "HSE06": 3.84, "rev-vdW-DF2": 3.94}, {"member": "Pt", "note": "HSE06's value rests on elemental Pt, and a hybrid is poorly suited to a metal with partly filled d bands.", "r²SCAN+rVV10": 1.72, "HSE06": 1.51, "rev-vdW-DF2": 1.79}, {"member": "Au", "r²SCAN+rVV10": 1.02, "HSE06": 1.01, "rev-vdW-DF2": 1.11}], "agreement": {"margin": 0.1, "all methods": {"on_each_member's_sign": {"agree": 26, "disagree": 2, "too_close_to_tell": 1}, "on_each_pair's_order": {"agree": 356, "disagree": 19, "too_close_to_tell": 31}}, "rev-vdW-DF2 against r²SCAN+rVV10": {"on_each_member's_sign": {"agree": 26, "disagree": 1, "too_close_to_tell": 2}, "on_each_pair's_order": {"agree": 371, "disagree": 12, "too_close_to_tell": 23}, "mean_difference": 0.118, "mean_absolute_difference_as_percent_of_the_mean_size": 11.2, "mean_absolute_difference_in_changes_between_members_as_percent_of_their_mean_size": 13.1}, "HSE06 against r²SCAN+rVV10": {"on_each_member's_sign": {"agree": 23, "disagree": 0, "too_close_to_tell": 1}, "on_each_pair's_order": {"agree": 251, "disagree": 6, "too_close_to_tell": 19}, "mean_difference": -0.00833, "mean_absolute_difference_as_percent_of_the_mean_size": 16.4, "mean_absolute_difference_in_changes_between_members_as_percent_of_their_mean_size": 18.8}}}, {"quantity": "its charge with the Fermi level in mid-gap", "methods_and_checks": ["Each member is one guest atom in a supercell at one k-point, corrected for the cell's size, and usually by a larger cell in r²SCAN, which in narrow gaps has four. With VASP its structures were searched for in PBEsol and relaxed in r²SCAN, with rVV10 where that is named. The hybrids HSE06 and DD-RSH-CAM, in our DFT code, start mainly from those and from each other's, and r²SCAN's levels are set against HSE06's band edges, so the three aren't independent. Spin–orbit coupling is left out. Where an element has several sites, members may be on different ones. A value that isn't settled is left out, and the members' own records have further doubts. On 104 measured levels r²SCAN was 14% of the gap off on average, which passed our mark. It missed on 3d metals on a site and in Ge. On 105 measured levels HSE06 was 13% of the gap off on average, which passed our mark. It missed on 3d metals on a site, on interstitials and in Ge. On 98 measured levels DD-RSH-CAM was 16% of the gap off on average, which passed our mark. It missed on 3d metals on a site, on interstitials, in Ge, on single acceptors, on interstitial hydrogen and on 3d metals. The tests of the method as it's run here weren't blind: the calculation, and our rules for which values count, were refined after results on those cases had been seen, though nothing was fitted to them. In earlier blind tests against measurement, all three passed our mark on hydrogen and missed it on single donors, and r²SCAN passed it on 3d metals and missed it on single acceptors. In the tallies, a charge of 0 or two equal charges count as too close to tell."], "members": [{"member": "H", "r²SCAN+rVV10": 1.0, "HSE06": 1.0, "DD-RSH-CAM": 1.0}, {"member": "Li", "r²SCAN+rVV10": 1.0, "HSE06": 1.0, "DD-RSH-CAM": 1.0}, {"member": "B", "r²SCAN+rVV10": 3.0, "HSE06": 3.0, "DD-RSH-CAM": 3.0}, {"member": "C", "r²SCAN+rVV10": 1.0, "HSE06": 1.0, "DD-RSH-CAM": 1.0}, {"member": "N", "r²SCAN+rVV10": 1.0, "HSE06": 1.0, "DD-RSH-CAM": 1.0}, {"member": "O", "r²SCAN+rVV10": 0.0, "HSE06": 0.0, "DD-RSH-CAM": 0.0}, {"member": "F", "r²SCAN+rVV10": -1.0, "HSE06": -1.0, "DD-RSH-CAM": -1.0}, {"member": "Na", "r²SCAN+rVV10": 1.0, "HSE06": 1.0, "DD-RSH-CAM": 1.0}, {"member": "Mg", "r²SCAN+rVV10": 2.0, "HSE06": 2.0, "DD-RSH-CAM": 2.0}, {"member": "Al", "note": "It was also given starting structures that our other runs suggested, which other members may have lacked. At a charge of +3, +2 and +1 it has taken one Cd's site in r²SCAN+rVV10, so the atom without a site is the host's.", "r²SCAN+rVV10": 3.0, "HSE06": 3.0, "DD-RSH-CAM": 3.0}, {"member": "Si", "note": "At a charge of +4 it has taken one Cd's site in r²SCAN+rVV10, so the atom without a site is the host's.", "r²SCAN+rVV10": 2.0, "HSE06": 2.0, "DD-RSH-CAM": 2.0}, {"member": "Cl", "r²SCAN+rVV10": -1.0}, {"member": "Ar", "r²SCAN+rVV10": 0.0, "HSE06": 0.0, "DD-RSH-CAM": 0.0}, {"member": "K", "r²SCAN+rVV10": 1.0, "HSE06": 1.0, "DD-RSH-CAM": 1.0}, {"member": "Ti", "note": "It was also given starting structures that our other runs suggested, which other members may have lacked. At a charge of +4 it has taken one Cd's site in r²SCAN+rVV10, so the atom without a site is the host's.", "r²SCAN+rVV10": 2.0}, {"member": "Cr", "r²SCAN+rVV10": 2.0, "HSE06": 2.0, "DD-RSH-CAM": 2.0}, {"member": "Mn", "note": "It was also given starting structures that our other runs suggested, which other members may have lacked. At a charge of +1 it has taken one Cd's site in r²SCAN+rVV10, so the atom without a site is the host's.", "r²SCAN+rVV10": 2.0, "HSE06": 2.0, "DD-RSH-CAM": 2.0}, {"member": "Fe", "r²SCAN+rVV10": 2.0, "HSE06": 2.0}, {"member": "Co", "r²SCAN+rVV10": 1.0, "DD-RSH-CAM": 2.0}, {"member": "Ni", "r²SCAN+rVV10": 1.0, "DD-RSH-CAM": 2.0}, {"member": "Cu", "r²SCAN+rVV10": 1.0, "HSE06": 1.0, "DD-RSH-CAM": 1.0}, {"member": "Zn", "note": "At a charge of +2 it has taken one Cd's site in r²SCAN+rVV10, so the atom without a site is the host's.", "r²SCAN+rVV10": 2.0, "HSE06": 2.0, "DD-RSH-CAM": 2.0}, {"member": "Mo", "r²SCAN+rVV10": 3.0, "HSE06": 3.0, "DD-RSH-CAM": 2.0}, {"member": "Ru", "r²SCAN+rVV10": 2.0}, {"member": "Pd", "r²SCAN+rVV10": 0.0, "HSE06": 0.0, "DD-RSH-CAM": 0.0}, {"member": "Ag", "r²SCAN+rVV10": 1.0, "HSE06": 1.0, "DD-RSH-CAM": 1.0}, {"member": "W", "note": "It was also given starting structures that our other runs suggested, which other members may have lacked. At a charge of +4, +2 and +1 it has taken one Cd's site in r²SCAN+rVV10, so the atom without a site is the host's.", "r²SCAN+rVV10": 2.0, "HSE06": 3.0, "DD-RSH-CAM": 3.0}, {"member": "Pt", "r²SCAN+rVV10": 0.0, "HSE06": 0.0, "DD-RSH-CAM": 0.0}, {"member": "Au", "r²SCAN+rVV10": 1.0, "HSE06": 1.0, "DD-RSH-CAM": 1.0}], "agreement": {"all methods": {"on_each_member's_sign": {"agree": 22, "disagree": 0, "too_close_to_tell": 4}, "on_each_pair's_order": {"agree": 218, "disagree": 1, "too_close_to_tell": 104}}, "DD-RSH-CAM against r²SCAN+rVV10": {"on_each_member's_sign": {"agree": 21, "disagree": 0, "too_close_to_tell": 4}, "on_each_pair's_order": {"agree": 201, "disagree": 1, "too_close_to_tell": 98}, "mean_difference": 0.08, "mean_absolute_difference_as_percent_of_the_mean_size": 12.1, "mean_absolute_difference_in_changes_between_members_as_percent_of_their_mean_size": 26.9}, "HSE06 against r²SCAN+rVV10": {"on_each_member's_sign": {"agree": 20, "disagree": 0, "too_close_to_tell": 4}, "on_each_pair's_order": {"agree": 207, "disagree": 0, "too_close_to_tell": 69}, "mean_difference": 0.0417, "mean_absolute_difference_as_percent_of_the_mean_size": 3.0, "mean_absolute_difference_in_changes_between_members_as_percent_of_their_mean_size": 7.2}}}, {"quantity": "the distance from the guest to its nearest atom at that charge, in Å", "methods_and_checks": ["It is VASP's, in the first supercell, after a search in PBEsol, and wasn't checked against measurement. Each functional relaxes from the last one's structure, and stops once it's predicted to gain under 8 meV more (16 in r²SCAN, after its first step), so distances may be a few hundredths of an Å off its own minimum, or still the last one's."], "members": [{"member": "H", "r²SCAN+rVV10": 1.49}, {"member": "Li", "r²SCAN+rVV10": 2.67}, {"member": "B", "r²SCAN+rVV10": 1.98}, {"member": "C", "r²SCAN+rVV10": 1.75}, {"member": "N", "r²SCAN+rVV10": 1.75}, {"member": "O", "r²SCAN+rVV10": 1.8}, {"member": "F", "r²SCAN+rVV10": 2.33}, {"member": "Na", "r²SCAN+rVV10": 2.87}, {"member": "Mg", "r²SCAN+rVV10": 2.74}, {"member": "Al", "note": "It was also given starting structures that our other runs suggested, which other members may have lacked. At a charge of +3, +2 and +1 it has taken one Cd's site in r²SCAN+rVV10, so the atom without a site is the host's."}, {"member": "Si", "note": "At a charge of +4 it has taken one Cd's site in r²SCAN+rVV10, so the atom without a site is the host's.", "r²SCAN+rVV10": 2.56}, {"member": "Cl", "r²SCAN+rVV10": 2.67}, {"member": "Ar", "r²SCAN+rVV10": 2.92}, {"member": "K", "r²SCAN+rVV10": 2.96}, {"member": "Ti", "note": "It was also given starting structures that our other runs suggested, which other members may have lacked. At a charge of +4 it has taken one Cd's site in r²SCAN+rVV10, so the atom without a site is the host's.", "r²SCAN+rVV10": 2.81}, {"member": "Cr", "r²SCAN+rVV10": 2.7}, {"member": "Mn", "note": "It was also given starting structures that our other runs suggested, which other members may have lacked. At a charge of +1 it has taken one Cd's site in r²SCAN+rVV10, so the atom without a site is the host's.", "r²SCAN+rVV10": 2.59}, {"member": "Fe", "r²SCAN+rVV10": 2.41}, {"member": "Co", "r²SCAN+rVV10": 2.42}, {"member": "Ni", "r²SCAN+rVV10": 2.32}, {"member": "Cu", "r²SCAN+rVV10": 2.42}, {"member": "Zn", "note": "At a charge of +2 it has taken one Cd's site in r²SCAN+rVV10, so the atom without a site is the host's.", "r²SCAN+rVV10": 2.39}, {"member": "Mo", "r²SCAN+rVV10": 2.74}, {"member": "Ru", "r²SCAN+rVV10": 2.69}, {"member": "Pd", "r²SCAN+rVV10": 2.57}, {"member": "Ag", "r²SCAN+rVV10": 2.76}, {"member": "W", "note": "It was also given starting structures that our other runs suggested, which other members may have lacked. At a charge of +4, +2 and +1 it has taken one Cd's site in r²SCAN+rVV10, so the atom without a site is the host's.", "r²SCAN+rVV10": 2.46}, {"member": "Pt"}, {"member": "Au", "r²SCAN+rVV10": 2.41}]}]}